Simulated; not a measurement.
{"formula": "BaPd3Cu2", "space_group": "P6/mmm", "property": "electric field gradients and quadrupole couplings", "method": {"name": "r²SCAN", "program": "our DFT code", "known_error": "In our tests on 74 crystals, 83 quadrupole couplings of various elements lay typically 10% from the measured ones, and within 25% four times in five, though small ones can be far off."}, "notes": ["The gradients are for atoms at rest. Vzz is the tensor's principal value of largest size. A coupling is the size of eQVzz/h, for the isotope's tabulated quadrupole moment Q (Stone, IAEA, INDC(NDS)-0833, 2021).", "The gradient at Pd is what is left of large parts that cancel. In our repeats of gradients over 0.3 × 10²¹ V/m² that passed our other checks, our DFT code's and VASP's sizes differed by over a quarter at 3 of 36 sites of Pd and 12 of 55 of Pt."], "caution": "Some of these results are doubtful; see the notes after them.", "values": {"sites": {"Ba": {"Vzz_1e21_V_per_m2": 8.73, "asymmetry": 0.0, "isotope": "137Ba", "quadrupole_coupling_size_MHz": 49.8, "highest_NQR_line_MHz": 24.9}, "Pd": {"Vzz_1e21_V_per_m2": -10.7, "asymmetry": 0.36, "isotope": "105Pd", "quadrupole_coupling_size_MHz": 171, "highest_NQR_line_MHz": 50.1}, "Cu": {"Vzz_1e21_V_per_m2": -5.5, "asymmetry": 0.0, "Vzz_axis": "along c", "isotope": "63Cu", "quadrupole_coupling_size_MHz": 29.2, "highest_NQR_line_MHz": 14.6}}}, "structure": {"cell": {"a": 5.571, "c": 4.048}, "sites": [["Ba", "1a", 0, 0, 0], ["Pd", "3g", 0.5, 0, 0.5], ["Cu", "2c", "1/3", "2/3", 0]], "relaxed_in": "r²SCAN", "starting_structure": "a calculated one from the Alexandria database"}, "ground_state": {"method": "r²SCAN", "program": "our DFT code", "energy_above_hull_meV_per_atom": 0, "magnetic_order": "none"}, "notes_on_the_results": {"notes": ["By Löwdin's projections, Cu's d orbitals hold 9.78 electrons, and dxy + dx²−y² − (dxz + dyz)/2 − dz² is +0.03, with z along the axis of Vzz. These counts move charge from anions to cations, so they compare only between sites with like neighbours, and to about 0.03 electron. A positive imbalance makes Vzz more positive, but uneven p orbitals, which aren't counted, often outweigh it.", "At Ba and Pd, a coarser mesh of k-points may change the gradient by up to a quarter, or by 0.04 × 10²¹ V/m² where it is small."]}, "run_times": {"this_property": ["Our DFT code, r²SCAN single point with electric field gradients, 2 runs (6 atoms): 29 s (2,304 k-points) and 39 s (4,500 k-points) on 4 vCPUs (AMD EPYC).", "Our DFT code, r²SCAN single point (6 atoms, 972 k-points): 19 s on 4 vCPUs (AMD EPYC).", "Together these used 5.8 vCPU-minutes."]}}